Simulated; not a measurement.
{"formula": "CsAc2F7", "space_group": "Cmmm", "property": "effective masses", "method": {"name": "r²SCAN without spin–orbit coupling or phonons, as the bare bands' conductivity masses, averaged over each edge's carriers at 300 K", "program": "The DFT code and BoltzTraP2 26.3.1"}, "notes": ["A carrier's mass is the harmonic mean over directions.", "The distance to the next band is the least at one k-point, among the states within 0.1 eV of the edge.", "Spin–orbit coupling on its heavy atoms can change the masses markedly.", "Values are capped at 50 mₑ. A heavier mass is only rough, and the interpolation's noise can make it far too light.", "The remaining notes are on the crystal's structure and ground state.", "The gap of a halide in r²SCAN is typically 25 to 35% too narrow, by our tests.", "With spin–orbit coupling a gap in r²SCAN is usually too narrow, so it needn't be nearer the real one than the gap without."], "caution": "Some of these results are doubtful; see the notes after them.", "structure": {"cell": {"a": 7.813, "b": 12.426, "c": 4.799}, "sites": [["Cs", "2a", 0, 0, 0], ["Ac", "4j", 0, 0.3051, 0.5], ["F", "2c", 0.5, 0, 0.5], ["F", "4i", 0, 0.2751, 0], ["F", "8q", 0.1908, 0.1446, 0.5]], "relaxed_in": "r²SCAN", "starting_structure": "a calculated one, made by putting other elements into a structure from the Materials Project or the Crystallography Open Database and relaxing it with the learned potential PET-OMat"}, "values": {"electron_mass_mₑ": 0.57, "electron_masses_by_direction_mₑ": {"along c": 0.55, "along a": 0.55, "along b": 0.61}, "electron_density_of_states_mass_mₑ": 0.57, "effective_density_of_conduction_states_at_300_K_per_cm3": 1.1e+19, "conduction_bottom_at": "Γ", "distance_to_the_next_conduction_band_eV": 2.33, "hole_mass_mₑ": 3.4, "hole_masses_by_direction_mₑ": {"along a": 1.2, "along b": 24, "along c": "over 50"}, "hole_density_of_states_mass_mₑ": 12, "effective_density_of_valence_states_at_300_K_per_cm3": 1.1e+21, "valence_top_at": "Γ", "distance_to_the_next_valence_band_eV": 0.02}, "ground_state": {"method": "r²SCAN", "program": "dft", "energy_above_hull_meV_per_atom": 110, "magnetic_order": "none"}, "notes_on_the_results": {"notes": ["Holes, whose edge lies at Γ: 1.21 mₑ along a, 23.9 along b and 120 along c, with a harmonic mean of 3.41. Their density-of-states mass, with all bands and valleys, is 12.3 mₑ. At the edge's own wavevector, the next band lies 0.10 eV lower. Among the states within 0.1 eV of the edge, that vertical distance falls to about 0.02 eV."], "on_the_method": {"known_error": "We have no test on bands as narrow as its holes', whose masses depend strongly on the functional, and whose real carriers often hop as small polarons, while in our tests the electrons' masses of 12 semiconductors were 8% off HSE06's."}}, "run_times": {"this_property": ["r²SCAN single point with band energies (10 atoms, 45 k-points, bands at 52 k-points): 26 s on 4 vCPUs (Intel Xeon).", "r²SCAN single point with band energies, 4 runs (10 atoms, 45 k-points): from 8 s (bands at 263 k-points) to 22 s (bands at 320 k-points) on 16 vCPUs, summing to 61 s.", "BoltzTraP2, band interpolation and Boltzmann transport (10 atoms, 5 bands, 540 irreducible k-points): 6 s on 4 vCPUs (AMD EPYC).", "Together these used 18 vCPU-minutes."]}}